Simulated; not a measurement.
{"formula": "K3Cu3Ta2Se8", "space_group": "C2/c", "property": "spin–orbit splittings at the band edges", "method": {"name": "r²SCAN with spin–orbit coupling", "program": "dft", "known_error": "In our tests on 11 semiconductors with no atom heavier than tellurium, r²SCAN's split-off energies were typically 5% under the measured ones (in Carrier and Wei, arXiv:cond-mat/0403409), while its gaps are usually too narrow, and its spin splittings have had only one test against measurement (Sakano et al., arXiv:1205.3005)."}, "notes": ["The bands, and so the gap, were made self-consistent with spin–orbit coupling, with no atom moved.", "The crystal has an inversion, which with time reversal keeps every level twofold, so no band's spins are split.", "Coordinates of k are in the reciprocal axes of the conventional cell.", "The remaining notes are on the crystal's structure and ground state.", "r²SCAN+rVV10 puts Cu's and Ag's filled d levels too high, so such a compound's gap is typically 0.6 to 1.1 eV too narrow, and can close."], "structure": {"cell": {"a": 24.101, "b": 5.666, "c": 14.839, "beta": 121.82}, "sites": [["K", "4a", 0, 0, 0], ["K", "8f", 0.1876, 0.4726, 0.0903], ["Cu", "4e", 0, 0.7354, 0.25], ["Cu", "8f", 0.1236, 0.2285, 0.2802], ["Ta", "8f", 0.1261, 0.272, 0.7802], ["Se", "8f", 0.0343, 0.4863, 0.154], ["Se", "8f", 0.093, 0.0296, 0.879], ["Se", "8f", 0.1588, 0.0208, 0.6853], ["Se", "8f", 0.2156, 0.4789, 0.3964]], "relaxed_in": "r²SCAN+rVV10", "starting_structure": "a calculated one from the Materials Project"}, "values": {"r²SCAN_gap_without_the_coupling_eV": 2.07, "r²SCAN_gap_with_the_coupling_eV": 2.03, "valence_top_at": "near k = (0, 0.5, 0)", "conduction_bottom_at": "zone-boundary point k = (1, 0, 0)", "valence_spin_splitting_meV": 0, "valence_spin_splitting_coefficient_α_eV_Å": 0, "conduction_spin_splitting_meV": 0, "conduction_spin_splitting_coefficient_α_eV_Å": 0}, "ground_state": {"method": "r²SCAN+rVV10", "program": "dft", "energy_above_hull_meV_per_atom": 0, "magnetic_order": "none"}, "notes_on_the_results": {"notes": ["Without the coupling, neither edge is a threefold level that lies clear of the other bands, so no split-off energy is given."]}, "run_times": {"this_property": ["r²SCAN single point (32 atoms, 16 k-points): 43 s on 4 vCPUs (Intel Xeon).", "r²SCAN single point (32 atoms, 54 k-points): 23 s on 16 vCPUs (AMD EPYC).", "r²SCAN single point with band energies, 3 runs (32 atoms, 16 k-points): from 18 s (bands at 15 k-points) to 41 s (bands at 61 k-points) on 16 vCPUs (AMD EPYC), summing to 92 s.", "r²SCAN+SOC single point with band energies (32 atoms, 16 k-points, with a search for the band edges over many further k-points): 62 s on 16 vCPUs (AMD EPYC).", "Together these used 50 vCPU-minutes."]}}